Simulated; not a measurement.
{"formula": "Cs3CePu2Te6", "space_group": "C2/m", "property": "relaxed structure and formation energy", "method": {"name": "r²SCAN+rVV10", "program": "dft", "known_error": "On compounds of Pa to Cm in our tests, with or without rVV10, it missed over 50 measured formation enthalpies by 0.07 to 0.08 eV per atom and 147 volumes by 2.2% on average."}, "notes": ["A learned potential took the relaxation's first steps, and DFT finished it. No distortion of lower symmetry was looked for, except any that an order of spins or orbitals brings, so the crystal may be unstable against one.", "The values with spin–orbit coupling rest on a further run, with no atom moved and the spins started along c. All the others leave it out. With Pa to Cm we haven't tested the coupling's effect on the formation energy against measurement, and it can differ much between functionals and between programs.", "The hull is built from a list of measured and predicted phases of these elements, in the same method. Most of those were relaxed by a learned potential and then loosely by DFT, which in a few left the potential's cell as it was.", "In our tests the cohesive energies of Th to Cm missed by up to 1 eV per atom.", "The density takes Pu's mass number as 244.", "A label such as Cs1 counts that element's sites, in the structure's order.", "The formation energy is relative to bcc Cs, fcc Ce, distorted δ-Pu (not its usual form, antiferromagnetic in r²SCAN+rVV10, unlike the real metal) and trigonal Te.", "Our list of phases has no other structure of this formula, so none was compared.", "r²SCAN leaves the 4f electron of trivalent Ce at the Fermi level, which can make an insulator a metal. A partly filled 4f shell has several states in r²SCAN, and a calculation can end in one that is up to 0.1 eV per atom above the lowest.", "A partly filled 5f shell has several states in r²SCAN, and a calculation can end in one that is up to 0.1 eV per atom above the lowest, with another gap and another ranking of the magnetic orders.", "The moments on plutonium are the spins alone, without the orbital moment, which opposes the spin and is usually as large or larger. The real moments on plutonium, and their order, may be quite different, or they may vanish. With five 5f electrons plutonium's real moment is about 1 μB at most, and with six it is zero, so a larger spin here doesn't mean a larger real moment.", "Plutonium has no stable isotope, so this crystal is radioactive.", "Beside the open 4f shell of trivalent Ce, Eu or Yb, the gap in r²SCAN+rVV10 usually opens at the 4f levels, and was 4 to 8 times too narrow in our tests on five oxides.", "r²SCAN+rVV10 can choose the wrong magnetic order, or give one to a crystal that really has none.", "The moment on Ce is the spin alone, without the orbital moment, which opposes the spin and is usually larger."], "caution": "Some of these results are doubtful; see the notes after them.", "values": {"formation_energy_eV_per_atom": -1.539, "energy_above_hull_meV_per_atom": 0, "cohesive_energy_eV_per_atom": 3.97, "band_gap_eV": 0.35, "gap_is_direct": true, "least_direct_gap_eV": 0.35, "density_g_per_cm3": 6.01, "volume_Å3_per_atom": 41.27, "magnetic_order": "ferromagnetic", "kind_of_order_is_decided_in_this_method": false, "net_moment_μB_per_formula_unit": 11.0, "formation_energy_with_spin_orbit_eV_per_atom": -1.52, "band_gap_with_spin_orbit_eV": 0.42, "dimensions_of_bonding": 3, "is_polar": false, "nearest_neighbours_Å": {"Pu–Te": 3.17, "Ce–Te": 3.21, "Cs–Te": 3.79}, "neighbours": {"Cs1": "6 Te (2 at 3.79 and 4 at 3.81 Å) [CsTe₆ octahedron, angles 75 to 105°]", "Cs2": "6 Te (2 at 3.79, 2 at 3.80 and 2 at 3.82 Å) [CsTe₆ octahedron, angles 75 to 106°]", "Ce": "6 Te at 3.21 Å [CeTe₆ octahedron, angles 86 to 94°]", "Pu": "6 Te (4 at 3.17 and 2 at 3.18 Å) [PuTe₆ octahedron, angles 86 to 94°]", "Te1": "2 Pu at 3.17 Å, 1 Ce at 3.21 Å and 3 Cs (1 at 3.79 and 2 at 3.80 Å)", "Te2": "2 Pu at 3.17 and 3.18 Å, 1 Ce at 3.21 Å and 3 Cs (1 at 3.79, 1 at 3.81 and 1 at 3.82 Å)"}, "lowest_mixture_of_other_formulas": [{"formula": "CsPuTe2", "space_group": "P6_3/mmc", "share_of_atoms": 0.667, "formation_energy_eV_per_atom": -1.468, "structure_is_from": "Alexandria"}, {"formula": "CsCeTe2", "space_group": "R-3m", "share_of_atoms": 0.333, "formation_energy_eV_per_atom": -1.679, "structure_is_by_analogy": true}], "energy_above_that_mixture_meV_per_atom": -1}, "structure": {"cell": {"a": 8.089, "b": 13.893, "c": 9.212, "beta": 106.93}, "sites": [["Cs", "2a", 0, 0, 0], ["Cs", "4g", 0, 0.3351, 0], ["Ce", "2d", 0, 0.5, 0.5], ["Pu", "4h", 0, 0.1668, 0.5], ["Te", "4i", 0.2275, 0, 0.6932], ["Te", "8j", 0.2332, 0.3312, 0.6945]], "relaxed_in": "r²SCAN+rVV10", "before_relaxation": {"source": "a calculated one from the Alexandria database", "space_group": "C2/m", "cell": {"a": 8.096, "b": 14.022, "c": 9.283, "beta": 106.9}, "sites": [["Cs", "2a", 0, 0, 0], ["Cs", "4g", 0, 0.3335, 0], ["Ce", "2d", 0, 0.5, 0.5], ["Pu", "4h", 0, 0.1667, 0.5], ["Te", "4i", 0.2286, 0, 0.6901], ["Te", "8j", 0.2308, 0.3327, 0.6903]]}}, "notes_on_the_results": {"notes": ["Through its 6 Te, Ce shares edges with 6 Pu. Through its 6 Te, Pu shares edges with 3 Ce and 3 Pu. That count leaves out Cs.", "The magnetic order is undecided, since the runs disagree on how the lowest states rank.", "The magnetic order is in doubt, since the runs that ranked the orders may have filled the orbitals differently.", "An earlier run with moments ended about 16 meV per atom below the ground state that is given, in a state of the electrons that the final runs didn't find again. So the crystal's energy is probably too high by about that, and the differences between its magnetic orders are in doubt.", "The band gap is direct, at Γ. Both edges of the gap belong to the majority spin. The conduction bands are as low at the zone-boundary point k = (0, 0, 0.5), to within 0.01 eV. Here k is in the reciprocal axes of the conventional cell.", "Spin–orbit coupling changes the gap by at most a third, and on average narrows the direct gaps by under a third of the least one, so the bands are taken not to be inverted by it."]}, "run_times": {"relaxation_and_ground_state": ["The learned potential PET-OMat, first guess at the structure, which DFT may not use (12 atoms): 11 s on 4 vCPUs (Intel Xeon).", "r²SCAN+rVV10 single point, 5 runs (12 atoms, spin-polarised): from 3.9 min (24 k-points, light settings) to 11 min (3×3×3 k-mesh, light settings) on 4 vCPUs (Intel Xeon), summing to 29 min.", "r²SCAN+rVV10 single point, 17 runs (spin-polarised): from 75 s (12 atoms, 36 k-points, light settings) to 16 min (12 atoms, 128 k-points) on 16 vCPUs, summing to 1.8 h.", "r²SCAN+rVV10 relaxation, 5 runs (12 atoms, spin-polarised): from 3.4 min (45 k-points, 7 steps) to 19 min (45 k-points, 6 steps) on 16 vCPUs, summing to 41 min.", "r²SCAN+rVV10 relaxation (12 atoms, 100 k-points, spin-polarised, 3 steps): 13 min on 32 vCPUs (Intel Xeon).", "r²SCAN+rVV10 single point, with its SCF unconverged (12 atoms, 3×3×3 k-mesh, spin-polarised, light settings): 12 min on 4 vCPUs (Intel Xeon).", "r²SCAN+rVV10 single point, with its SCF unconverged (24 atoms, 12 k-points, spin-polarised, light settings): 4.9 min on 16 vCPUs (Intel Xeon).", "r²SCAN+rVV10 relaxation, with its SCF unconverged, 2 runs (12 atoms, spin-polarised): 7.7 min (45 k-points) and 10 min (100 k-points) on 16 vCPUs (Intel Xeon).", "r²SCAN+rVV10 single point with band energies, 3 runs (12 atoms, spin-polarised): from 2.4 min (3×3×3 k-mesh, bands at 16 k-points) to 4.6 min (100 k-points, bands at 35 k-points) on 16 vCPUs (AMD EPYC), summing to 11 min.", "r²SCAN+rVV10+SOC single point with band energies, 2 runs (12 atoms, 3×3×3 k-mesh): 25 min (bands at 16 k-points) and 36 min (with a search for the band edges over many further k-points) on 16 vCPUs (Intel Xeon).", "Together these used 75 vCPU-hours."]}}